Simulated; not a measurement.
{"material": "amorphous SiO₂/largely crystalline HfO₂ with an oxide layer of 75% Dy and 25% Sn", "family": "dipole layers between amorphous silica and largely crystalline hafnia", "design": {"dopant": "Dy", "codopant": "Sn", "share": 25}, "added_cations_1e14_per_cm2": {"Dy": 5.44, "Sn": 1.81}, "method": "Learned potentials made this structure. NEP89 quenched the two films, and PET-MAD relaxed them, and then, with every mass set to 25 u, melted the middle of the stack at 5000 K, held it at 3200 K for 4.5 ps, cooled it to 1400 K in 9 ps and then to 100 K, and relaxed it. r²SCAN in our DFT code at 500 eV (PAW, Γ point, dipole correction) then relaxed it for up to 12 steps, towards 0.12 eV/Å. Atoms tagged 0 stayed where the potentials put them, and those tagged 2 moved as one body. The undoped stacks' and crystalline oxides' values were calculated beforehand in our DFT code, with the same PAW files. A threshold shift is the vacuum step of a blank, which is the same stack with a layer of HfO₂, less this stack's. The learned potential is poor for open 4f shells, so it melted Y in place of Dy, and only the DFT relaxation tells the two apart. There Dy is trivalent, with its 4f electrons held in the core, so their levels are left out of the gap.", "check_against_measurements": "This method missed its check: for six elements, differences between mean shifts were 0.32 V off, where 0.25 was allowed and predicting no change gives 0.44. That supports a large change's direction, and not its size. The other quantities are unchecked. Measured with Dy alone, in other stacks: about −0.25 V from a 1 nm cap, of which an unknown share reached the interface (Van Elshocht et al., Journal of Vacuum Science and Technology B 27, 209, 2009). No measured shift was compared for Sn.", "limits": "There is no silicon channel, gate metal or fixed charge, and the layer was put at the interface by hand. The potentials have no explicit long-range electrostatics. PET-MAD's energies favour large dipoles more than r²SCAN's do, so it probably exaggerates differences between layers. The slab's free faces can set its gap. The melt's height is fixed by an assumed volume for each oxide, which the added thickness mostly repeats.", "note": "This is one small glass. Its step scatters from glass to glass by 0.6 to 1.2 V, depending on the layer, so only the mean of many is a prediction. A state's shares are as our DFT code divides it among the atoms, and another division would give other shares.", "caution": "Some of these results are doubtful; see the notes after them.", "zero_of_the_shifts": "The blank only adds HfO₂ to HfO₂, which should shift nothing, yet its vacuum step lies 0.26 ± 0.05 V from that of the stack with no layer, for an unknown cause. So the zero of these shifts is unsure by about that much, and those from the blank were mostly more negative than the measured ones. This layer's mean shift is negative from the blank and positive from the stack with no layer, so the calculation doesn't show which way it moves a threshold.", "threshold_shift_of_all_cells_V": {"mean": -0.245, "standard_error": 0.073, "cells": 123, "mean_from_the_stack_with_no_layer": 0.01}, "r2SCAN": {"vacuum_step_hafnia_less_silica_eV": -1.202, "slab_gap_eV": 4.021, "highest_filled_state_shares": {"Si": 0.0, "O": 0.95, "Hf": 0.04, "Sn": 0.0, "Dy": 0.01}, "lowest_empty_state_shares": {"Si": 0.07, "O": 0.59, "Hf": 0.05, "Sn": 0.25, "Dy": 0.04}, "threshold_shift_V": -0.425, "largest_force_left_eV_per_angstrom": 0.073, "dopants": {"Dy": {"effective_coordination_number": 5.81, "oxygen_bond_angstrom": 2.31, "share_of_its_oxygens_on_Si": 0.25, "share_of_its_oxygens_on_Hf": 0.88}, "Sn": {"effective_coordination_number": 4.49, "oxygen_bond_angstrom": 1.992, "share_of_its_oxygens_on_Si": 0.78, "share_of_its_oxygens_on_Hf": 0.22}}, "Si_O_Si_bridges": 41, "oxygens_on_one_Si": 14, "O_O_bonds": 0}, "structure_from_the_learned_potentials": {"cell_angstrom": [10.5, 10.5, 29.0], "elements": "Si Si O O Si O O Si O Si Si Si O O O O Si Si O O O O Si O O O O O Si O Si O O O O O Si O Si O Si O O O O O O O O O Si O Si Si Si Si O Si O O O O O Si Si O O O O O O Si O O O O O O Hf O O O O O Hf O O Hf O Hf O O Hf O O O Hf Hf O Hf Hf O O Hf O O O O Hf Hf O Hf Hf Hf O O O O Hf O O O O O O O Hf O Hf Hf O O Hf O O O O Hf Hf Hf O Hf O O Sn O O Dy O O O O Dy O O O Dy O Dy O Dy O Dy Sn O", "tags": "100111101110010111010010101001011010100111000111111010001110000100111010112212212112222221111121121222211212222121211112221111112122212121211122111111111111111111111", "positions_angstrom": [[6.89, 6.364, 11.964], [10.06, 7.42, 6.303], [2.42, 7.739, 7.441], [3.54, 7.689, 9.638], [1.194, 1.937, 14.499], [0.544, 3.576, 9.248], [3.948, 4.83, 9.938], [6.4, 3.985, 6.849], [5.524, 10.049, 10.784], [0.937, 2.283, 11.467], [8.369, 2.1, 11.433], [7.18, 6.887, 5.996], [9.618, 8.591, 7.355], [2.63, 1.651, 15.22], [2.889, 2.609, 8.365], [0.764, 9.472, 10.082], [0.421, 4.801, 10.284], [7.874, 4.64, 9.67], [6.654, 5.325, 5.907], [10.072, 6.215, 14.758], [2.307, 5.9, 5.646], [6.117, 7.909, 5.266], [3.071, 6.241, 10.326], [0.992, 3.598, 6.839], [1.429, 6.05, 10.16], [8.722, 7.001, 5.437], [0.045, 7.62, 12.313], [6.251, 1.048, 8.413], [8.091, 9.01, 7.719], [5.119, 1.37, 19.692], [3.432, 8.661, 8.291], [1.888, 1.335, 10.507], [8.203, 4.092, 15.713], [0.709, 1.144, 8.287], [7.744, 3.368, 10.661], [4.889, 4.062, 7.419], [9.515, 7.178, 13.538], [2.571, 5.163, 8.12], [4.986, 8.916, 5.891], [6.111, 6.468, 15.598], [1.557, 0.203, 9.332], [1.92, 9.352, 12.377], [0.806, 8.001, 5.399], [0.138, 6.085, 7.064], [6.625, 2.439, 6.268], [4.515, 8.904, 13.167], [7.612, 0.889, 10.746], [8.298, 6.416, 12.787], [9.921, 1.971, 11.059], [9.383, 5.249, 9.956], [5.242, 5.562, 14.498], [2.778, 10.134, 8.284], [0.486, 9.131, 11.7], [1.266, 2.675, 8.174], [3.678, 4.028, 8.485], [6.469, 0.862, 6.788], [3.276, 6.438, 11.926], [5.788, 9.24, 12.232], [6.926, 5.708, 10.472], [7.447, 4.266, 8.048], [7.717, 10.283, 6.732], [4.834, 8.659, 7.497], [3.55, 8.438, 5.204], [6.673, 0.109, 9.741], [1.484, 5.181, 6.894], [7.299, 7.582, 7.482], [0.941, 3.938, 11.597], [7.644, 9.419, 9.202], [9.801, 10.1, 12.168], [5.354, 0.035, 5.863], [6.798, 9.933, 13.318], [2.321, 7.546, 5.826], [8.026, 0.521, 15.538], [7.976, 1.74, 17.807], [3.71, 4.397, 23.745], [6.155, 7.891, 23.792], [7.652, 0.937, 20.22], [6.475, 6.139, 21.98], [7.592, 0.891, 22.26], [3.717, 6.163, 14.72], [3.754, 6.136, 21.784], [3.237, 2.392, 17.686], [2.288, 7.696, 20.177], [9.009, 9.639, 21.783], [7.592, 4.39, 22.266], [8.963, 7.891, 23.741], [3.709, 0.892, 23.735], [2.343, 7.888, 22.262], [6.15, 0.886, 23.785], [10.149, 4.49, 16.142], [3.532, 9.944, 18.583], [10.067, 0.48, 19.147], [1.496, 6.202, 19.034], [6.212, 3.599, 17.48], [8.956, 0.893, 23.737], [5.144, 7.844, 20.179], [3.226, 7.39, 16.419], [10.257, 6.139, 23.369], [4.247, 9.028, 16.241], [2.343, 4.39, 22.266], [5.008, 9.637, 23.364], [6.474, 2.641, 21.978], [1.229, 9.64, 21.982], [7.056, 5.316, 16.945], [5.285, 0.889, 16.294], [6.154, 4.386, 23.796], [8.19, 1.956, 13.054], [9.002, 2.644, 21.784], [5.006, 6.138, 23.372], [2.34, 0.891, 22.264], [3.753, 2.647, 21.786], [8.777, 6.176, 19.544], [7.595, 7.889, 22.266], [3.526, 2.663, 19.677], [1.224, 6.138, 21.975], [2.226, 1.146, 20.182], [6.694, 6.077, 18.763], [5.19, 3.977, 19.867], [6.702, 2.602, 19.236], [8.961, 4.397, 23.742], [3.756, 9.637, 21.78], [1.223, 2.64, 21.975], [10.325, 2.86, 17.412], [7.949, 7.941, 20.201], [1.873, 7.934, 14.977], [2.562, 4.512, 20.034], [9.738, 0.876, 17.0], [10.29, 7.503, 19.079], [10.256, 9.638, 23.371], [4.782, 5.981, 19.743], [0.905, 7.887, 23.792], [0.899, 0.891, 23.793], [5.005, 2.639, 23.371], [1.737, 7.884, 17.614], [0.904, 4.387, 23.792], [8.015, 4.058, 19.978], [3.712, 7.89, 23.734], [4.99, 9.742, 19.863], [10.254, 2.64, 23.369], [8.387, 9.729, 19.374], [1.367, 5.348, 16.991], [3.309, 0.449, 16.781], [6.479, 9.638, 21.972], [9.002, 6.141, 21.783], [2.854, 7.849, 13.215], [10.415, 1.046, 14.968], [8.983, 5.948, 17.364], [1.428, 9.619, 19.241], [8.953, 9.384, 17.373], [1.253, 0.05, 17.13], [1.368, 1.793, 12.932], [6.51, 9.618, 18.505], [2.993, 3.847, 16.092], [5.091, 4.039, 15.072], [5.863, 5.62, 13.017], [10.464, 4.949, 19.583], [6.444, 9.581, 16.304], [1.013, 3.523, 14.942], [10.349, 7.847, 16.439], [9.149, 8.538, 14.452], [6.766, 2.388, 15.682], [6.423, 7.86, 11.695], [10.011, 2.796, 19.728], [8.694, 0.044, 13.703], [3.759, 6.085, 18.0]]}, "structure_after_r2SCAN": {"cell_angstrom": [10.5, 10.5, 29.0], "elements": "Si Si O O Si O O Si O Si Si Si O O O O Si Si O O O O Si O O O O O Si O Si O O O O O Si O Si O Si O O O O O O O O O Si O Si Si Si Si O Si O O O O O Si Si O O O O O O Si O O O O O O Hf O O O O O Hf O O Hf O Hf O O Hf O O O Hf Hf O Hf Hf O O Hf O O O O Hf Hf O Hf Hf Hf O O O O Hf O O O O O O O Hf O Hf Hf O O Hf O O O O Hf Hf Hf O Hf O O Sn O O Dy O O O O Dy O O O Dy O Dy O Dy O Dy Sn O", "tags": "100111101110010111010010101001011010100111000111111010001110000100111010112212212112222221111121121222211212222121211112221111112122212121211122111111111111111111111", "positions_angstrom": [[7.071, 6.506, 11.799], [10.06, 7.42, 6.303], [2.42, 7.739, 7.441], [3.582, 7.694, 9.629], [1.513, 2.084, 14.301], [0.559, 3.567, 9.263], [3.958, 4.82, 9.923], [6.4, 3.985, 6.849], [5.637, 10.168, 10.818], [1.03, 2.387, 11.382], [8.396, 2.224, 11.427], [7.18, 6.887, 5.996], [9.618, 8.591, 7.355], [2.974, 1.827, 14.965], [2.889, 2.609, 8.365], [0.779, 9.453, 9.951], [0.455, 4.861, 10.234], [7.906, 4.706, 9.618], [6.654, 5.325, 5.907], [10.33, 6.28, 14.52], [2.307, 5.9, 5.646], [6.117, 7.909, 5.266], [3.085, 6.239, 10.274], [0.992, 3.598, 6.839], [1.445, 6.115, 10.065], [8.722, 7.001, 5.437], [0.137, 7.673, 12.13], [6.251, 1.048, 8.413], [8.091, 9.01, 7.719], [5.483, 1.517, 19.345], [3.432, 8.661, 8.291], [1.895, 1.354, 10.422], [8.541, 4.191, 15.422], [0.709, 1.144, 8.287], [7.746, 3.509, 10.704], [4.889, 4.062, 7.419], [9.653, 7.203, 13.37], [2.571, 5.163, 8.12], [4.986, 8.916, 5.891], [6.39, 6.632, 15.32], [1.573, 0.21, 9.287], [2.037, 9.406, 12.181], [0.806, 8.001, 5.399], [0.138, 6.085, 7.064], [6.625, 2.439, 6.268], [4.68, 8.822, 13.024], [7.752, 1.006, 10.634], [8.466, 6.374, 12.628], [9.967, 2.125, 11.16], [9.427, 5.283, 9.868], [5.478, 5.703, 14.285], [2.778, 10.134, 8.284], [0.575, 9.166, 11.563], [1.266, 2.675, 8.174], [3.678, 4.028, 8.485], [6.469, 0.862, 6.788], [3.266, 6.392, 11.874], [5.961, 9.308, 12.202], [7.003, 5.873, 10.302], [7.447, 4.266, 8.048], [7.717, 10.283, 6.732], [4.834, 8.659, 7.497], [3.55, 8.438, 5.204], [6.755, 0.172, 9.731], [1.484, 5.181, 6.894], [7.299, 7.582, 7.482], [1.036, 4.046, 11.541], [7.683, 9.447, 9.2], [9.93, 10.187, 12.024], [5.354, 0.035, 5.863], [6.904, 10.002, 13.358], [2.321, 7.546, 5.826], [8.354, 0.587, 15.403], [8.451, 1.966, 17.579], [4.091, 4.533, 23.413], [6.536, 8.027, 23.461], [7.998, 1.055, 19.899], [6.856, 6.275, 21.649], [7.973, 1.027, 21.929], [3.932, 6.174, 14.603], [4.135, 6.272, 21.453], [3.632, 2.587, 17.377], [2.648, 7.833, 19.867], [9.39, 9.775, 21.452], [7.974, 4.526, 21.935], [9.344, 8.027, 23.41], [4.09, 1.028, 23.404], [2.725, 8.024, 21.93], [6.532, 1.022, 23.454], [10.462, 4.585, 15.902], [3.923, 10.067, 18.285], [10.448, 0.608, 18.898], [1.83, 6.317, 18.761], [6.564, 3.688, 17.184], [9.338, 1.029, 23.405], [5.531, 7.984, 19.855], [3.507, 7.543, 16.191], [10.638, 6.275, 23.038], [4.501, 9.183, 15.915], [2.725, 4.526, 21.935], [5.39, 9.773, 23.032], [6.855, 2.777, 21.646], [1.61, 9.776, 21.651], [7.352, 5.404, 16.618], [5.641, 1.005, 16.009], [6.535, 4.522, 23.464], [8.164, 1.999, 13.03], [9.384, 2.78, 21.452], [5.387, 6.274, 23.04], [2.722, 1.027, 21.933], [4.134, 2.783, 21.454], [9.099, 6.271, 19.227], [7.976, 8.025, 21.934], [3.895, 2.818, 19.359], [1.606, 6.274, 21.644], [2.623, 1.282, 19.856], [7.016, 6.186, 18.43], [5.559, 4.127, 19.569], [7.062, 2.745, 18.946], [9.342, 4.533, 23.41], [4.138, 9.773, 21.448], [1.605, 2.776, 21.643], [10.766, 2.983, 17.127], [8.315, 8.06, 19.872], [2.069, 8.013, 14.786], [2.929, 4.659, 19.725], [10.128, 0.992, 16.759], [10.626, 7.557, 18.74], [10.637, 9.774, 23.04], [5.13, 6.123, 19.432], [1.286, 8.023, 23.46], [1.281, 1.027, 23.462], [5.387, 2.775, 23.039], [2.062, 8.072, 17.373], [1.285, 4.523, 23.461], [8.357, 4.212, 19.693], [4.094, 8.026, 23.403], [5.39, 9.884, 19.537], [10.636, 2.776, 23.037], [8.758, 9.851, 19.066], [1.648, 5.559, 16.71], [3.675, 0.639, 16.513], [6.861, 9.774, 21.641], [9.384, 6.277, 21.452], [2.954, 7.91, 13.029], [10.721, 1.2, 14.744], [9.274, 6.042, 17.072], [1.818, 9.781, 18.948], [9.426, 9.498, 17.137], [1.657, 0.256, 16.88], [1.684, 1.897, 12.747], [6.895, 9.753, 18.16], [3.308, 4.05, 15.804], [5.468, 4.171, 14.829], [5.951, 5.821, 12.761], [10.807, 5.047, 19.272], [6.688, 9.634, 15.952], [1.338, 3.681, 14.68], [10.648, 7.852, 16.268], [9.253, 8.555, 14.265], [7.118, 2.483, 15.348], [6.793, 8.061, 11.618], [10.319, 2.906, 19.389], [8.866, 0.07, 13.576], [4.074, 6.217, 17.704]]}, "notes_on_the_results": {"known_limit": "Where our DFT code holds a lanthanide's 4f shell in the core, it uses pslibrary's PAW files with an added f projector. That projector was set by agreement with VASP, so a repeat in VASP isn't wholly independent. "}, "run_times": ["melt and quench of 2 cells with the learned potential PET-MAD, 64 runs (165 atoms): 2,145 to 5,283 s each on 4 vCPUs (AMD EPYC, Intel Xeon).", "r²SCAN relaxation in our DFT code, 126 runs (165 atoms): 118 to 1,327 s each on 16 vCPUs (AMD EPYC, Intel Xeon).", "HSE06 single point in our DFT code, 4 runs (165 atoms): 868 to 1,175 s each on 16 vCPUs (AMD EPYC, Intel Xeon)."]}